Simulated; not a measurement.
{"material": "amorphous Ti₈₀Bi₂₀ oxide", "nominal_atomic_percent": {"Bi": 6.9, "O": 65.52, "Ti": 27.59}, "how_its_cells_were_made": "The learned potential PET-MAD-S 1.6 cooled 6 melts of about 100 atoms (starting temperature 2700 to 3300 K) at 60 to 72 K/ps, with its pressure corrected to DFT's, to 45% of their starting temperature, and then to 300 K in a few ps. VASP, in r²SCAN+rVV10 without spin, then relaxed each glass's atoms and volume at 0 K. Springs kept the hot anions from pairing. So fast a quench leaves more disorder than a real glass has, and the composition may really crystallise or unmix.", "cell": "Number 2 of 6. One cell's values scatter about the glass's.", "atoms_in_the_cell": {"Bi": 8, "O": 66, "Ti": 27}, "structure": {"method": "A learned potential's quench, last relaxed in r²SCAN+rVV10 by our DFT code.", "cubic_cell_side_angstrom": 10.752, "positions_angstrom": {"Bi": [[9.85, 9.51, 10.27], [9.53, 7.32, 3.73], [8.51, 1.99, 9.32], [10.4, 4.71, 6.54], [6.67, 5.36, 5.3], [2.45, 9.27, 1.3], [5.04, 0.51, 7.34], [3.19, 5.52, 1.35]], "O": [[3.54, 0.21, 5.85], [1.38, 1.8, 7.52], [8.54, 7.15, 1.51], [4.38, 1.57, 3.6], [2.2, 1.38, 0.68], [4.26, 8.78, 7.76], [7.0, 8.19, 8.04], [4.83, 4.6, 10.38], [7.13, 2.89, 2.33], [0.24, 8.74, 2.23], [1.54, 5.94, 10.42], [8.76, 5.13, 3.63], [2.76, 7.56, 5.5], [0.81, 0.77, 5.12], [2.76, 0.11, 9.18], [0.19, 8.91, 4.92], [10.71, 0.44, 9.03], [7.07, 5.09, 1.2], [4.82, 8.91, 4.02], [0.35, 6.3, 5.1], [1.36, 4.11, 1.34], [8.92, 2.85, 7.2], [8.97, 10.24, 3.47], [4.29, 10.53, 1.53], [9.5, 4.69, 0.51], [6.18, 1.8, 5.86], [6.8, 10.08, 5.61], [6.65, 0.47, 2.99], [0.09, 2.43, 10.62], [5.2, 6.47, 2.72], [7.28, 7.73, 3.77], [6.86, 3.29, 9.82], [2.14, 10.41, 3.24], [1.34, 9.53, 7.2], [6.07, 4.37, 7.12], [2.17, 7.27, 8.0], [8.19, 1.96, 4.41], [2.83, 7.59, 2.49], [7.99, 0.66, 0.78], [5.43, 3.79, 4.29], [9.77, 2.78, 2.43], [4.22, 3.53, 1.89], [2.06, 3.31, 9.31], [10.6, 0.64, 2.02], [2.84, 2.83, 5.45], [4.25, 2.45, 7.92], [4.94, 6.55, 5.57], [1.02, 8.62, 9.87], [9.56, 7.18, 9.77], [10.67, 4.93, 8.74], [3.05, 5.26, 3.65], [2.18, 2.35, 3.04], [8.62, 8.07, 6.08], [8.56, 5.63, 6.68], [6.47, 9.07, 1.83], [6.0, 9.91, 10.01], [3.73, 8.35, 10.18], [10.56, 7.02, 7.43], [2.98, 5.0, 7.09], [7.63, 5.75, 9.03], [7.43, 0.71, 7.95], [4.98, 6.43, 8.47], [6.37, 7.27, 10.74], [9.35, 0.17, 6.37], [5.34, 1.72, 0.61], [9.27, 9.13, 8.31]], "Ti": [[8.54, 4.15, 2.19], [3.77, 6.65, 7.06], [6.16, 10.68, 0.86], [2.81, 3.18, 7.35], [6.03, 4.82, 8.8], [0.21, 10.08, 3.4], [1.0, 7.78, 6.06], [6.64, 7.24, 1.88], [0.69, 4.21, 10.27], [0.78, 2.33, 1.76], [8.38, 6.05, 0.02], [6.24, 2.06, 4.01], [8.66, 1.05, 2.57], [2.6, 0.93, 4.58], [5.47, 8.17, 9.4], [8.02, 9.5, 6.92], [3.77, 1.54, 1.71], [8.61, 7.11, 7.9], [3.6, 3.6, 3.9], [2.72, 9.09, 8.69], [6.54, 9.44, 3.86], [0.7, 6.88, 9.14], [5.85, 3.57, 0.7], [0.41, 0.28, 6.89], [8.08, 1.57, 6.24], [1.49, 1.47, 9.5], [3.94, 7.32, 3.98]]}}, "density": {"method": "The volume that VASP's r²SCAN+rVV10 gave after the learned potential's quench.", "known_error": "It was 4% from the measured density (root mean square) in 45 oxide glasses and dense films.", "g_per_cm3": 5.37}, "thermal_conductivity": {"method": "Calculated by the harmonic theory of Allen and Feldman, in r²SCAN+rVV10 without spin, by our plane-wave PAW DFT code. That relaxed the cell's atoms again at its volume, to 0.003 eV/Å, and found its force constants by perturbation theory, at 500 eV and Γ. They were interpolated to 4×4×4 wavevectors, with the long-ranged forces of the Born charges. A mode's diffusivity sums its couplings to the others by the heat flux, and we gave that sum's delta function a Gaussian's standard deviation of 1.1 meV, which is four spacings of the lower half of the modes. The modes have Bose–Einstein statistics, and the structure is frozen at every temperature. Anharmonicity, the long free paths of sound waves, any electrons' heat and a film's interfaces are left out.", "known_error": "It usually reads low, and it failed its check on films. For about 55 bulk oxide glasses at room temperature, it gave a median 0.8 of the measured value, and 0.65 to 1.1 for eight in ten. About a quarter of those were measured as diffusivities, which we multiplied by our own heat capacities. For 19 oxide and nitride films the median was 0.8 too, but that range was 0.5 to 1.6, and it predicted the changes between one laboratory's films no better than assuming none. In–Zn and In–Ga–Zn oxides read 0.45 to 0.75, and no oxide of Hf or Zr could be checked. Other temperatures are nearly unchecked, and the cold values can be much lower still, as Si₃N₄'s was at 100 K.", "at_300_k_w_per_m_k": 0.935, "along_x_y_and_z_at_300_k_w_per_m_k": [0.911, 0.951, 0.942], "by_temperature_w_per_m_k": {"100 K": 0.394, "150 K": 0.597, "200 K": 0.749, "250 K": 0.857, "300 K": 0.935, "400 K": 1.03, "500 K": 1.09, "600 K": 1.12}}, "dielectric_response": {"method": "Perturbation theory in r²SCAN+rVV10 by our DFT code, on a shifted 2×2×2 mesh, with the ions' part from the harmonic modes at Γ. One soft mode can dominate that part in a cell.", "known_error": "These weren't themselves checked against measurements. In 356 oxide cells both constants were a median 2% above those of a method in VASP, whose static constant erred by about 25% against measured oxides. That one was 1.6 to 1.8 times too high for five of nine films with much La or Zr, and only 0.4 to 0.6 of the four highest measured constants, those of Nb₂O₅, SrTa₂O₆, LaLuO₃ and a bismuth borate.", "electronic_dielectric_constant": 5.64, "static_dielectric_constant": 35.2, "mean_born_charges_e": {"Bi": 4.73, "O": -2.71, "Ti": 5.21}}, "run_times": ["r²SCAN+rVV10 relaxation, perturbation theory with a field and Allen–Feldman sums in our DFT code (101 atoms): 607 s on 16 vCPUs (AMD EPYC)."]}